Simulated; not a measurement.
{"formula": "Cs2KNaSn4", "space_group": "Cmcm", "property": "Bader charges", "method": {"name": "r²SCAN, with Bader's analysis of the density", "program": "our DFT code", "known_error": "In our tests on over 100 crystals, our DFT code's and VASP's mean charges of an element differed by 0.01 e in the median, and by about 0.3 e at most, in perchlorates, where our DFT code's match a calculation with all the electrons."}, "notes": ["Sites are numbered by element in the order of the structure's list, and are given only where an element's atoms differ by 0.05 e or more.", "A Bader charge is not an oxidation state: in a salt it's usually smaller, and in an alloy it also counts how the atoms share the space.", "Our own script averages the atoms' charges, and gives any maximum of the density on a bond between two like atoms of a non-metal or metalloid to those atoms.", "The values leave out spin–orbit coupling.", "The remaining notes are on the crystal's structure and ground state.", "The gap in r²SCAN is typically 20 to 30% too narrow, by our tests."], "values": {"mean_charges_e": {"Cs": 0.69, "K": 0.8, "Na": 0.79, "Sn": -0.74}, "charges_of_unlike_sites_e": {"Sn1": -0.69, "Sn2": -0.79}, "mean_basin_volumes_Å3": {"Cs": 43.2, "K": 27.5, "Na": 11.7, "Sn": 52.1}}, "structure": {"cell": {"a": 7.225, "b": 17.599, "c": 10.7}, "sites": [["Cs", "8f", 0, 0.3905, 0.0625], ["K", "4c", 0, 0.7393, 0.25], ["Na", "4a", 0, 0, 0], ["Sn", "8f", 0, 0.1741, 0.1128], ["Sn", "8g", 0.2112, 0.0562, 0.25]], "relaxed_in": "r²SCAN", "starting_structure": "a calculated one, made by putting other elements into a structure from the Materials Project or the Crystallography Open Database and relaxing it with the learned potential PET-OMat"}, "ground_state": {"method": "r²SCAN", "program": "our DFT code", "energy_above_hull_meV_per_atom": 25, "magnetic_order": "none"}, "run_times": {"this_property": ["Our DFT code, r²SCAN single point with Bader charges (16 atoms, 72 k-points): 42 s on 4 vCPUs (Intel Xeon)."]}}